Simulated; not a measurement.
{"formula": "LiAlSi2O6·H2O", "space_group": "P1", "property": "Bader charges", "method": {"name": "r²SCAN, with Bader's analysis of the density", "program": "our DFT code", "known_error": "In our tests on over 100 crystals, our DFT code's and VASP's mean charges of an element differed by 0.01 e in the median, and by about 0.3 e at most, in perchlorates, where our DFT code's match a calculation with all the electrons."}, "notes": ["Sites are numbered by element in the order of the structure's list, and are given only where an element's atoms differ by 0.05 e or more.", "A Bader charge is not an oxidation state: in a salt it's usually smaller, and in an alloy it also counts how the atoms share the space.", "Our own script averages the atoms' charges, and gives any maximum of the density on a bond between two like atoms of a non-metal or metalloid to those atoms.", "The remaining notes are on the crystal's structure and ground state.", "The gap in r²SCAN is typically 20 to 30% too narrow, by our tests."], "caution": "The crystal's structure or ground state is in some doubt; see the notes after the results.", "structure": {"cell": {"a": 4.932, "b": 7.627, "c": 8.593, "alpha": 114.5, "beta": 90.02, "gamma": 90.13}, "sites": [["Li", "1a", 0, 0, 0], ["Li", "1a", 0.4977, 0.7185, 0.386], ["Al", "1a", 0.0086, 0.9348, 0.3195], ["Al", "1a", 0.496, 0.9648, 0.7994], ["H", "1a", 0.2962, 0.3791, 0.217], ["H", "1a", 0.4366, 0.3867, 0.379], ["H", "1a", 0.7936, 0.3356, 0.1704], ["H", "1a", 0.9391, 0.33, 0.0103], ["Si", "1a", 0.4286, 0.3851, 0.8073], ["Si", "1a", 0.5089, 0.8082, 0.0793], ["Si", "1a", 0.9305, 0.3687, 0.5957], ["Si", "1a", 0.9962, 0.7742, 0.5921], ["O", "1a", 0.0319, 0.1793, 0.4408], ["O", "1a", 0.1127, 0.4141, 0.7668], ["O", "1a", 0.3173, 0.8252, 0.6113], ["O", "1a", 0.3307, 0.8384, 0.2468], ["O", "1a", 0.3727, 0.9137, 0.9687], ["O", "1a", 0.457, 0.43, 0.2885], ["O", "1a", 0.4536, 0.2076, 0.858], ["O", "1a", 0.5337, 0.5772, 0.9658], ["O", "1a", 0.612, 0.3544, 0.64], ["O", "1a", 0.8112, 0.8936, 0.1378], ["O", "1a", 0.8403, 0.9011, 0.7698], ["O", "1a", 0.869, 0.8131, 0.4351], ["O", "1a", 0.9568, 0.2873, 0.1012], ["O", "1a", 0.9549, 0.5461, 0.54]], "relaxed_in": "r²SCAN", "starting_structure": "a measured one from the Crystallography Open Database"}, "values": {"mean_charges_e": {"Li": 0.9, "Al": 2.58, "H": 0.62, "Si": 3.35, "O": -1.63}, "charges_of_unlike_sites_e": {"O1": -1.69, "O2": -1.69, "O3": -1.7, "O4": -1.7, "O5": -1.7, "O6": -1.25, "O7": -1.69, "O8": -1.69, "O9": -1.69, "O10": -1.7, "O11": -1.7, "O12": -1.7, "O13": -1.24, "O14": -1.69}, "mean_basin_volumes_Å3": {"Li": 3.1, "Al": 3.5, "H": 2.4, "Si": 2.7, "O": 18.5}}, "ground_state": {"method": "r²SCAN", "program": "our DFT code", "energy_above_hull_meV_per_atom": 2, "magnetic_order": "none"}, "notes_on_the_results": {"notes": ["The remaining notes are on the crystal's structure and ground state.", "Learned potentials relaxed some other structures of this formula and put them higher, and DFT didn't calculate them, so one may still be lower."]}, "run_times": {"this_property": ["Our DFT code, r²SCAN single point with Bader charges (26 atoms, 144 k-points): 25 s on 16 vCPUs (AMD EPYC)."]}}